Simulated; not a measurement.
{"formula": "Zr6Fe2Ga", "space_group": "Immm", "property": "relaxed structure and formation energy", "method": {"name": "r²SCAN", "program": "dft", "known_error": "On magnetic metals in our tests, it missed measured formation enthalpies by 0.08 eV per atom and volumes by 2% on average. Its competing phases and elements may have used any of our builds. Put on one zero, their energies agreed within 0.13 meV per atom in nine of ten, but about one magnetic run in fifty ended in another state."}, "notes": ["A learned potential took the relaxation's first steps, and DFT finished it. No distortion of lower symmetry was looked for, except any that an order of spins or orbitals brings, so the crystal may be unstable against one.", "The hull is built from a list of measured and predicted phases of these elements, in the same method. Most of those were relaxed by a learned potential and then loosely by DFT, which in a few left the potential's cell as it was.", "In our tests the cohesive energies of 22 transition metals missed by 0.4 eV per atom on average, and a compound carries its elements' errors in proportion.", "The states at the Fermi level are averaged over about 0.1 eV.", "A label such as Zr1 counts that element's sites, in the structure's order.", "The formation energy is relative to ω-Zr (lower in r²SCAN than its usual form), ferromagnetic bcc Fe and α-Ga.", "Our list of phases has no other structure of this formula, so none was compared.", "r²SCAN puts the magnetic metals Cr, Fe and Co too low in energy beside many of their compounds, so one that has been made can seem unstable, most of all where that element is among its competing phases. In our tests, the formation energies of CoSb, Co₂P, Zr₂Co, HfCo₂, FeGe, FeSi and Cr₃Si lay about 0.1 to 0.2 eV per atom above measured ones, but those of Pt's alloys with Cr or Fe (CrPt₃, FePt, FePt₃ and Fe₃Pt) lay about as far below.", "r²SCAN can give a metal moments that are too large, or that the real one lacks, and can choose the wrong order."], "caution": "Some of these results are doubtful; see the notes after them.", "values": {"formation_energy_eV_per_atom": -0.098, "energy_above_hull_meV_per_atom": 146, "cohesive_energy_eV_per_atom": 5.24, "band_gap_eV": 0.0, "states_at_fermi_level_per_eV_per_atom": 0.88, "unenhanced_sommerfeld_coefficient_mJ_per_K2_per_mol_of_atoms": 2.08, "density_g_per_cm3": 6.75, "volume_Å3_per_atom": 19.91, "magnetic_order": "ferrimagnetic", "kind_of_order_is_decided_in_this_method": false, "net_moment_μB_per_formula_unit": 0.41, "dimensions_of_bonding": 3, "is_polar": false, "nearest_neighbours_Å": {"Fe–Fe": 2.39, "Zr–Fe": 2.6, "Fe–Ga": 2.87, "Zr–Ga": 2.87}, "neighbours": {"Zr1": "2 Fe at 2.60 and 2.98 Å, 2 Ga at 2.87 and 3.12 Å and 9 Zr at 3.14 to 3.40 Å", "Zr2": "3 Fe (1 at 2.62 and 2 at 2.72 Å), 1 Ga at 3.09 Å and 10 Zr at 3.14 to 3.67 Å", "Zr3": "3 Fe (2 at 2.68 and 1 at 2.75 Å), 2 Ga at 2.97 and 3.19 Å and 10 Zr at 3.26 to 3.67 Å", "Fe1": "8 Zr (2 at 2.60, 4 at 2.72 and 2 at 2.75 Å), 1 Ga at 2.87 Å and 1 Fe at 2.91 Å", "Fe2": "1 Fe at 2.39 Å and 8 Zr (2 at 2.62, 4 at 2.68 and 2 at 2.98 Å)", "Ga1": "12 Zr (4 at 3.09, 4 at 3.12 and 4 at 3.19 Å) [icosahedron]", "Ga2": "2 Fe at 2.87 Å and 8 Zr (4 at 2.87 and 4 at 2.97 Å)"}, "lowest_mixture_of_other_formulas": [{"formula": "ZrFe2", "space_group": "Fd-3m", "share_of_atoms": 0.333, "formation_energy_eV_per_atom": -0.199, "structure_is_from": "the Materials Project"}, {"formula": "Zr2Ga", "space_group": "I4/mcm", "share_of_atoms": 0.333, "formation_energy_eV_per_atom": -0.53, "structure_is_from": "the Materials Project"}, {"formula": "Zr", "share_of_atoms": 0.333}], "energy_above_that_mixture_meV_per_atom": 146}, "structure": {"cell": {"a": 8.405, "b": 8.648, "c": 9.863}, "sites": [["Zr", "8l", 0, 0.3036, 0.2351], ["Zr", "8m", 0.19, 0, 0.1683], ["Zr", "8n", 0.2931, 0.3092, 0], ["Fe", "4g", 0, 0.1682, 0], ["Fe", "4i", 0, 0, 0.3789], ["Ga", "2b", 0, 0.5, 0.5], ["Ga", "2d", 0.5, 0, 0.5]], "relaxed_in": "r²SCAN", "before_relaxation": {"source": "a calculated one from the Alexandria database", "space_group": "Immm", "cell": {"a": 8.51, "b": 8.638, "c": 9.675}, "sites": [["Zr", "8l", 0, 0.2997, 0.2322], ["Zr", "8m", 0.1943, 0, 0.1719], ["Zr", "8n", 0.2989, 0.3164, 0], ["Fe", "4g", 0, 0.1684, 0], ["Fe", "4i", 0, 0, 0.3649], ["Ga", "2b", 0, 0.5, 0.5], ["Ga", "2d", 0.5, 0, 0.5]]}}, "notes_on_the_results": {"notes": ["The magnetic order is undecided, since the lowest states are too close to rank with confidence."]}, "run_times": {"relaxation_and_ground_state": ["The learned potential PET-OMat, first guess at the structure, which DFT may not use (18 atoms): 12 s on 4 vCPUs (Intel Xeon).", "r²SCAN single point (18 atoms, 3×3×3 k-mesh, spin-polarised): 7.4 min on 4 vCPUs (Intel Xeon).", "r²SCAN single point (18 atoms, 96 k-points, spin-polarised, light settings): 57 s on 16 vCPUs (Intel Xeon).", "r²SCAN relaxation, 4 runs: from 36 s (18 atoms, 108 k-points, 9 steps) to 3.4 min (36 atoms, 64 k-points, spin-polarised, 10 steps) on 16 vCPUs (Intel Xeon), summing to 8.1 min.", "r²SCAN single point (18 atoms, 96 k-points, light settings): 32 s on 4 vCPUs (Intel Xeon).", "r²SCAN single point, 27 runs (spin-polarised): from 12 s (18 atoms, 96 k-points, light settings) to 3.1 min (36 atoms, 147 k-points) on 16 vCPUs, summing to 27 min.", "r²SCAN single point with band energies (18 atoms, 256 k-points, bands at 102 k-points, spin-polarised): 35 s on 16 vCPUs (AMD EPYC).", "Together these used 10 vCPU-hours."]}}